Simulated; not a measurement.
{"formula": "Sr3CaAu", "space_group": "Cm", "property": "magnetic moments under pressure", "method": {"name": "r²SCAN, from cells of slightly less and more volume with the shape and atoms relaxed, at 0 K", "program": "dft", "known_error": "In our tests of r²SCAN on three strongly magnetic metals, the net moment's fall with pressure was within 12% of the measured one in two of them, but three times too small in YFe₂, and in 29 crystals whose d ln m/d ln V was 1 or more, another meta-GGA found no magnetic order in half, and typically differed by a factor of two in the rest."}, "notes": ["The values leave out spin–orbit coupling.", "The remaining notes are on the crystal's structure and ground state.", "r²SCAN can give a metal moments that are too large, or that the real one lacks, and can choose the wrong order."], "caution": "The crystal's structure or ground state is in some doubt; see the notes after the results.", "values": {"log_moment_slope_with_log_volume": -0.04, "hydrostatic_bulk_modulus_GPa": 17.0}, "structure": {"cell": {"a": 13.967, "b": 4.213, "c": 16.278, "beta": 116.95}, "sites": [["Sr", "2a", 0, 0, 0], ["Sr", "2a", 0.0067, 0, 0.6164], ["Sr", "2a", 0.2124, 0, 0.4717], ["Sr", "2a", 0.3265, 0, 0.7416], ["Sr", "2a", 0.6687, 0, 0.8786], ["Sr", "2a", 0.6677, 0, 0.2428], ["Ca", "2a", 0.3505, 0, 0.1313], ["Ca", "2a", 0.46, 0, 0.3849], ["Au", "2a", 0.0026, 0, 0.2671], ["Au", "2a", 0.659, 0, 0.5887]], "relaxed_in": "r²SCAN", "starting_structure": "a calculated one from the Alexandria database"}, "ground_state": {"method": "r²SCAN", "program": "dft", "energy_above_hull_meV_per_atom": 16, "magnetic_order": "ferromagnetic", "kind_of_order_is_decided_in_this_method": false}, "notes_on_the_results": {"notes": ["With 2% less and more volume (steps of 0.02 in ln V), and the shape and atoms relaxed, in the same magnetic order, the pressure changes by +0.35 and −0.33 GPa, which is a bulk modulus of 17.0 GPa. Each 1% of volume changes a by 0.37%, b by 0.20% and c by 0.48%, and the angles too.", "The integral of the spin density's size, which is 0.30 μB per atom, changes by +0.05% when squeezed and by −0.12% when stretched, so d ln m/d ln V is −0.04. The net moment changes by +0.013 and −0.014 μB per formula unit.", "The remaining notes are on the crystal's structure and ground state.", "The crystal's relaxation moved far from the starting structure.", "The magnetic order is undecided, since no order with opposed spins was tried."]}, "run_times": {"this_property": ["r²SCAN relaxation in a fixed cell, 7 runs (10 atoms, 216 k-points, spin-polarised): from 4.7 min (3 steps) to 6.8 min (4 steps) on 16 vCPUs, summing to 41 min."]}}